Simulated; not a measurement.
{"formula": "Zr7In3N2", "space_group": "Cmmm", "property": "orbital make-up of the electronic states", "method": {"name": "r²SCAN, with Löwdin's projections of the states", "program": "our DFT code", "known_error": "In our tests on 61 crystals, our DFT code and VASP agreed within 0.05 eV on a centre and 1 point on a share nine times in ten, but another choice of orbitals often changes a share by 10 to 60% of itself, and typically moves a centre by 0.1 eV, or by 0.3 for an early metal's d and 0.7 for a metal's p."}, "notes": ["Our DFT code projects the states on free atoms' orbitals, made orthogonal by Löwdin's method, and our own script averages over energy, so counts and shares are approximate.", "A shell's centre is the mean energy of the middle 80% of its filled states, over all its element's atoms, and its marks are the means around their 10% and 90% points. Its count includes its share of the bonds, so a formally empty shell has one too.", "What a shell has below the lowest energy that is counted, as in the 2s bands of N, O and F, is left out, so its count can be short.", "Energies are from the Fermi level, and states are counted down to −12 eV, or −17 for In 5s. A shell may have gaps between its marks, so its centre is a mean and needn't be a level. Weight in a distant band can pull a mark far out, and the centre too.", "Densities of states are of both spins, and are converged to about 5%, except beside narrow peaks and in dips. Those at the Fermi level are averaged over about 0.1 eV, so beside a steep edge they take in its tail.", "The rest of the states lies in shells that aren't named, such as most elements' outer s, or in no orbital, as between the atoms. Most metals' empty p shells aren't projected on, so their neighbours' counts and shares take in part of that weight.", "These states are calculated without spin–orbit coupling, which would split In 5p."], "structure": {"cell": {"a": 4.428, "b": 23.437, "c": 4.411}, "sites": [["Zr", "2a", 0, 0, 0], ["Zr", "4i", 0, 0.1994, 0], ["Zr", "4i", 0, 0.3997, 0], ["Zr", "4j", 0, 0.0987, 0.5], ["In", "2c", 0.5, 0, 0.5], ["In", "4j", 0, 0.3026, 0.5], ["N", "4i", 0, 0.1, 0]], "relaxed_in": "r²SCAN", "starting_structure": "a calculated one from the Alexandria database"}, "values": {"filled_shells": {"Zr 4d": {"electrons_per_atom": 2.9, "centre_eV": -2.16, "lower_mark_eV": -5.8, "upper_mark_eV": -0.3}, "In 5s": {"electrons_per_atom": 1.1, "centre_eV": -6.4, "lower_mark_eV": -7.6, "upper_mark_eV": -4.3}, "In 5p": {"electrons_per_atom": 2.4, "centre_eV": -2.53, "lower_mark_eV": -4.8, "upper_mark_eV": -1.2}, "N 2p": {"electrons_per_atom": 4.0, "centre_eV": -5.17, "lower_mark_eV": -6.4, "upper_mark_eV": -3.7}}, "states_at_the_fermi_level_per_eV_per_atom": 0.52, "mean_states_per_eV_per_atom_in_ranges_from_the_fermi_level": {"−1.5 to 0 eV": 0.57, "−0.3 to 0 eV": 0.6, "0 to 0.3 eV": 0.66, "0 to 1.5 eV": 0.77}, "shares_at_the_fermi_level_percent": {"Zr 4d": 85, "In 5p": 7, "N 2p": 2, "the rest": 5}, "states_at_the_fermi_level_per_eV_per_atom_of_its_element": {"Zr 4d": 0.76, "In 5s": 0.009, "In 5p": 0.14, "N 2p": 0.07}}, "ground_state": {"method": "r²SCAN", "program": "our DFT code", "energy_above_hull_meV_per_atom": 72, "magnetic_order": "none"}, "notes_on_the_results": {"notes": ["Within 1.5 eV of the Fermi level the density of states, per eV and atom and averaged over about 0.1 eV, is highest (0.95) at +0.85 eV. Within 1.5 eV of the Fermi level it is lowest (0.34) at the lower end of that range."]}, "run_times": {"this_property": ["Our DFT code, r²SCAN single point with density of states (12 atoms, 8×8×8 k-mesh, 15×15×15 k-mesh for the density of states): 56 s on 16 vCPUs (AMD EPYC)."]}}